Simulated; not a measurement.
{"material": "amorphous As₃₂Sb₁₆Se₅₂", "family": "chalcogenide glasses", "design": {"Ge": 0, "As": 32, "Sb": 16, "Si": 0, "Ga": 0, "chalcogens": {"Se": 100}}, "nominal_atomic_percent": {"As": 32, "Sb": 16, "Se": 52.0}, "method": "One small cell of this glass, which a learned potential quenched from the melt. r²SCAN-D3 in the DFT code relaxed the atoms without spin, in a cell whose volume the potential had set, and HSE06 was run on the result. A gap lies between a cell's highest filled and lowest empty levels at Γ. The gap without tail states leaves about four orbitals per hundred atoms out of each band. The formation energy is from the elements' crystals, with no correction. The quench is many orders of magnitude faster than any real melt's, and the glass has no hydrogen or pores, so a deposited film may be denser or lighter. This composition may crystallise or unmix when it is really melted. In tests r²SCAN-D3 lowered the potential's resting cells by 20 to 75 meV/atom, so the potential's structures are approximate. No glass with Sb and without Ge was compared with measurements. In such selenides this potential has given Sb four Se at 2.72 Å, where measured Ge–Ga–Sb–Se glasses have three at 2.58 Å, so this network may be its artefact.", "check_against_measurements": "None of these values has been checked against measurements.", "atoms_in_the_cell": {"As": 25, "Sb": 13, "Se": 41}, "shows_crystalline_order": false, "formation_energy_ev_per_atom": -0.074, "r2scan_gap_ev": 1.148, "r2scan_gap_without_tail_states_ev": 1.549, "hse06_gap_ev": 1.56, "hse06_gap_without_tail_states_ev": 1.983, "relaxation": {"converged": true, "steps": 14, "energy_change_ev": -2.548, "largest_force_left_ev_per_angstrom": 0.054}, "structure_from_the_learned_potential": {"cubic_cell_side_angstrom": 13.407, "positions_angstrom": {"As": [[10.049, 11.073, 11.103], [4.999, 4.489, 11.111], [3.201, 1.735, 9.679], [11.529, 5.123, 11.488], [0.567, 8.316, 4.999], [3.554, 0.74, 7.384], [12.493, 3.257, 5.051], [0.093, 13.364, 0.621], [6.529, 6.051, 9.864], [2.439, 2.62, 2.456], [11.093, 4.625, 3.506], [6.925, 6.636, 3.38], [7.068, 4.639, 6.74], [1.54, 4.652, 12.121], [3.181, 8.946, 6.838], [11.566, 1.081, 11.597], [2.095, 2.343, 6.157], [1.14, 0.326, 4.956], [10.514, 2.638, 6.483], [0.012, 0.025, 10.27], [9.447, 4.686, 5.589], [8.039, 0.495, 12.287], [0.683, 5.654, 0.878], [3.754, 3.196, 4.512], [6.619, 11.777, 4.109]], "Sb": [[1.245, 5.83, 5.985], [9.99, 7.366, 10.427], [13.062, 9.41, 1.577], [3.479, 9.522, 3.127], [6.795, 13.177, 8.803], [5.21, 9.82, 8.433], [2.952, 10.161, 11.444], [6.569, 9.255, 0.832], [1.213, 10.552, 7.9], [9.972, 12.498, 6.644], [8.178, 4.253, 1.252], [4.528, 0.955, 0.15], [9.131, 8.223, 6.399]], "Se": [[6.767, 7.038, 6.662], [0.82, 2.142, 9.505], [1.188, 10.825, 3.151], [12.177, 7.84, 3.488], [4.828, 8.484, 10.591], [11.766, 6.015, 0.31], [6.954, 0.718, 1.056], [4.438, 11.141, 4.949], [12.794, 1.365, 3.617], [9.346, 0.375, 8.826], [7.739, 11.508, 11.792], [5.37, 7.039, 1.566], [1.553, 12.995, 12.118], [10.096, 2.861, 2.276], [0.171, 5.903, 10.566], [3.759, 3.994, 9.104], [5.794, 1.449, 6.999], [8.921, 9.295, 8.784], [10.493, 9.083, 12.328], [12.893, 2.143, 13.303], [0.829, 9.395, 10.212], [3.442, 6.121, 12.009], [13.193, 13.036, 6.759], [3.835, 11.752, 9.553], [7.597, 11.303, 6.283], [11.271, 12.509, 12.97], [7.608, 9.755, 3.204], [12.715, 9.064, 6.887], [4.507, 10.816, 1.097], [4.095, 3.412, 0.883], [2.724, 6.853, 7.872], [10.692, 6.181, 6.949], [6.298, 1.376, 10.873], [3.19, 0.346, 2.365], [8.937, 6.627, 2.023], [6.758, 4.203, 3.424], [1.539, 7.888, 0.565], [7.945, 4.289, 8.944], [9.314, 1.084, 5.127], [7.855, 6.597, 11.757], [3.185, 5.535, 4.288]]}}, "structure_relaxed_by_dft": {"cubic_cell_side_angstrom": 13.407, "positions_angstrom": {"As": [[10.011, 10.551, 10.612], [4.79, 4.517, 10.846], [3.396, 1.729, 9.514], [11.364, 4.842, 11.977], [1.2, 8.248, 5.108], [3.557, 0.562, 7.304], [12.376, 3.557, 4.986], [13.301, 0.005, 0.795], [6.303, 6.262, 9.875], [2.532, 2.532, 2.248], [10.662, 4.832, 3.578], [6.445, 6.865, 3.206], [7.125, 5.127, 6.625], [1.434, 4.401, 12.187], [3.554, 9.079, 7.203], [11.638, 0.833, 11.516], [2.053, 2.205, 6.144], [0.683, 0.342, 5.149], [10.685, 2.552, 6.62], [0.351, 13.327, 10.46], [9.442, 4.642, 5.81], [8.291, 0.357, 12.003], [0.886, 5.526, 0.985], [3.681, 3.003, 4.428], [6.439, 11.758, 4.039]], "Sb": [[1.501, 5.915, 6.475], [9.926, 6.797, 10.639], [12.942, 8.989, 1.695], [3.364, 9.615, 2.824], [6.85, 12.984, 8.452], [5.254, 10.049, 9.13], [2.529, 10.117, 11.792], [6.529, 9.258, 0.533], [1.578, 10.773, 8.032], [10.211, 12.438, 6.271], [7.809, 4.405, 1.281], [4.702, 0.847, 0.009], [9.592, 8.521, 6.596]], "Se": [[7.185, 7.525, 6.392], [1.016, 2.085, 9.658], [1.074, 10.875, 2.581], [12.775, 7.436, 3.791], [4.711, 8.575, 11.175], [11.946, 5.803, 0.772], [7.238, 0.74, 0.744], [4.167, 11.242, 4.722], [12.796, 1.655, 3.607], [9.433, 13.307, 8.595], [7.901, 11.329, 11.608], [5.107, 7.099, 1.19], [1.622, 13.102, 12.506], [9.755, 3.041, 2.334], [13.256, 5.579, 10.776], [3.817, 3.939, 8.714], [5.804, 1.283, 6.71], [8.693, 9.244, 8.999], [10.627, 8.779, 12.148], [12.505, 2.132, 13.332], [0.72, 9.431, 10.051], [3.122, 6.027, 11.674], [12.545, 0.348, 7.041], [3.776, 11.887, 10.275], [7.473, 11.156, 6.124], [11.481, 12.343, 13.029], [7.49, 9.83, 2.971], [13.203, 9.642, 6.459], [4.569, 10.949, 0.845], [4.14, 3.348, 0.621], [2.933, 7.057, 8.312], [10.816, 6.194, 6.982], [6.758, 1.387, 10.509], [3.557, 0.329, 2.317], [8.63, 6.805, 2.105], [6.378, 4.427, 3.437], [1.57, 7.837, 0.554], [7.817, 4.618, 8.871], [9.316, 1.226, 5.179], [7.646, 6.486, 11.862], [3.31, 5.407, 4.667]]}}, "run_times": ["a learned potential's quench at 0.5 K/ps in LAMMPS, 4 melts to a run, 4 runs (400 atoms): 4,442 to 5,007 s each on 4 vCPUs (Intel Xeon).", "a learned potential's quench of 6 small cells in LAMMPS (79 atoms): 240 s on 4 vCPUs (AMD EPYC).", "r²SCAN-D3 relaxation, 6 runs (79 to 83 atoms): 105 to 339 s each on 16 vCPUs (AMD EPYC, Intel Xeon).", "r²SCAN-D3 single point, 6 runs (79 to 83 atoms): 8 to 23 s each on 16 vCPUs (AMD EPYC, Intel Xeon).", "HSE06 single point, 6 runs (79 to 83 atoms): 28 to 52 s each on 16 vCPUs (AMD EPYC)."]}